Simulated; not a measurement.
{"formula": "Ba2YOsO6", "space_group": "Fm-3m", "property": "magnetic ordering temperature, exchange couplings and magnons", "method": {"name": "r²SCAN linear response, with a classical Monte Carlo", "program": "The DFT code and UppASD 6.0.2", "known_error": "On insulators it came within a fifth of the measured ordering temperature for 10 of 16 in our first test, but within a quarter for only 3 of 11 in a second, where it gave 0.5 to 5 times the measured one."}, "notes": ["These values belong to the calculated collinear order, which may well not be the real one, and another order would have others.", "The spins are turned slightly, with all the electrons free to relax, and the energy is mapped on E = −Σ J e·e over pairs of unit vectors, so a positive J favours parallel spins.", "The response is on a k-mesh of 108 points, with 212 empty bands and a smearing of 0.05 eV.", "The model leaves out anisotropy, which can hold a collinear order against a small gain.", "The Curie–Weiss temperature is much rougher than an ordering temperature, and can have the wrong sign where couplings compete.", "A coupling's neighbours are the number of such pairs that an atom of its first site has, on average.", "With the same couplings, quantum spins S would have mean-field and Curie–Weiss temperatures (S + 1)/S times as large as these classical ones.", "The values leave out spin–orbit coupling.", "The remaining notes are on the crystal's structure and ground state.", "The magnetic orders were compared without spin–orbit coupling, which is strong on Os, and can change which is lowest.", "r²SCAN can choose the wrong magnetic order, or give one to a crystal that really has none."], "caution": "Some of these results are doubtful; see the notes after them.", "structure": {"cell": {"a": 8.372}, "sites": [["Ba", "8c", 0.25, 0.25, 0.25], ["Y", "4a", 0, 0, 0], ["Os", "4b", 0.5, 0.5, 0.5], ["O", "24e", 0.2653, 0, 0]], "relaxed_in": "r²SCAN", "starting_structure": "a calculated one from the Materials Project"}, "values": {"neel_temperature_K": null, "mean_field_temperature_K": null, "curie_weiss_temperature_K": -379, "model_keeps_the_order": false, "magnon_bandwidth_meV": null, "mean_spins_with_what_they_induce_μB": {"Os": 2.85}, "chief_couplings": [{"pair": "Os–Os", "distance_Å": 5.92, "neighbours": 4, "spins": "parallel", "J_meV": -12.1}, {"pair": "Os–Os", "distance_Å": 5.92, "neighbours": 8, "spins": "opposed", "J_meV": -6.8}, {"pair": "Os–Os", "distance_Å": 8.37, "neighbours": 4, "spins": "parallel", "J_meV": 1.1}, {"pair": "Os–Os", "distance_Å": 8.37, "neighbours": 2, "spins": "parallel", "J_meV": 0.6}, {"pair": "Os–Os", "distance_Å": 10.25, "neighbours": 16, "spins": "opposed", "J_meV": -0.09}, {"pair": "Os–Os", "distance_Å": 10.25, "neighbours": 8, "spins": "parallel", "J_meV": -0.04}]}, "measured": ["The measured magnetic order is antiferromagnetic, in a type I face-centred cubic pattern, at 3.5 K, by neutron diffraction, on a powder (Kermarrec et al., arXiv:1410.0725, 2014).", "The measured Néel temperature is 69.7 K, by elastic neutron scattering, on a powder (Kermarrec et al., arXiv:1410.0725, 2014).", "A real order can be non-collinear, or repeat over a longer distance than any of the few arrangements that are calculated.", "Measured: Curie-Weiss temperature -700 K (double perovskite)."], "ground_state": {"method": "r²SCAN", "program": "dft", "energy_above_hull_meV_per_atom": 0, "magnetic_order": "antiferromagnetic"}, "notes_on_the_results": {"notes": ["In this calculation it is an insulator. The moment on O (0.10 μB) counts as induced, and not as a spin.", "All of one atom's couplings add up to: Os +12.3 meV. In such a sum each counts as positive where it favours this order. The model fades them out between 7 and 14 Å, and each sum is of the faded ones, though the chief couplings are given whole. Pairs that the crystal's symmetry relates have different couplings in this order, which no Heisenberg model on a rigid lattice would give. The couplings are therefore averaged, and then add up to: Os +40.1 meV. In the model, parallel spins lie 69 meV per spin above this order, with the structure held.", "This order isn't quite stable in the model, but cooling it in UppASD finds nothing that is lower by a thousandth of its energy. That is for the averaged couplings. With those that were calculated, a small turn lowers this order's energy markedly, so a canted state or another order may lie lower.", "In a classical Monte Carlo (UppASD) it orders at 73 K, against 155 K in mean field. Couplings that oppose this order cancel 46% of those that favour it. The Monte Carlo's figure is sensitive to errors in that share.", "Magnons, by UppASD's linear spin-wave theory without anisotropy: their band is 51 meV wide, and long waves travel at 32 km/s in the fastest direction. The long waves' speed in the slowest direction couldn't be settled.", "Since the couplings that were calculated leave this order far from stable, neither its ordering temperatures nor its magnons count as values.", "The remaining notes are on the crystal's structure and ground state.", "Without a U, the gap in r²SCAN of a compound with moments on an open d shell can be several times too narrow."]}, "run_times": {"this_property": ["r²SCAN single point (20 atoms, 64 k-points, spin-polarised, light settings): 17 s on 4 vCPUs (AMD EPYC).", "r²SCAN single point with exchange couplings (20 atoms, 108 k-points, spin-polarised): 2.6 min on 16 vCPUs (AMD EPYC).", "UppASD, classical Heisenberg Monte Carlo temperature scan with the model's ground state and spin waves (2 spins and 78 couplings per cell, supercells of some thousands of spins): 19 s on 16 vCPUs (AMD EPYC).", "Together these used 48 vCPU-minutes."]}}